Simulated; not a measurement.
{"formula": "BaCaLa2Ni", "space_group": "P4/mmm", "property": "magnetic ground state among collinear orders", "method": {"name": "r²SCAN", "program": "dft", "known_error": "On metals of V to Ni other than oxides and halides in our tests, it told rightly whether a magnet has a net moment or is an antiferromagnet in 82 of 96, made strong magnets' net moments 14% too large on average, and gave moments to 13 of 22 that have no magnetic order. Its competing phases and elements may have used any of our builds. Put on one zero, their energies agreed within 0.13 meV per atom in nine of ten, but about one magnetic run in fifty ended in another state."}, "structure": {"cell": {"a": 5.584, "c": 6.02}, "sites": [["Ba", "1a", 0, 0, 0], ["Ca", "1c", 0.5, 0.5, 0], ["La", "2e", 0, 0.5, 0.5], ["Ni", "1d", 0.5, 0.5, 0.5]], "relaxed_in": "r²SCAN", "starting_structure": "a calculated one from the Alexandria database"}, "values": {"magnetic_order": "none", "kind_of_order_is_decided_in_this_method": true, "net_moment_μB_per_formula_unit": 0.0}, "ground_state": {"method": "r²SCAN", "program": "dft", "energy_above_hull_meV_per_atom": 90}, "notes_on_the_results": {"notes": ["No lower state came from starting with parallel or opposed spins."]}}